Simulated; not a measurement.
{"formula": "Zn2TeSe", "space_group": "P3m1", "property": "surface energy and band edges", "of": {"face": "(2 0 -2 1)", "terminations": ["Zn, with Te at 1.06 Å beneath it as cut", "Zn, with Se at 0.62 Å beneath it as cut"]}, "method": {"name": "r²SCAN+rVV10 on a slab", "program": "dft"}, "notes": ["The cut isn't flat, but goes round some atoms.", "The cut breaks 5.1 Zn–Te (2.59 to 2.63 Å) and 3.4 Zn–Se (2.50 Å) bonds per nm², for the two new faces together.", "The slab's two sides differ, so its energy and stress are their means, and any pair of numbers is in the order of the terminations.", "The slab is bare and stoichiometric. A learned potential (PET-OMat) chose its cut.", "The values leave out spin–orbit coupling.", "The remaining notes are on the crystal's structure and ground state.", "Without spin–orbit coupling, a narrow gap in r²SCAN+rVV10 of a compound of Sb, Te, Hg or Tl can be too wide as well as too narrow.", "With spin–orbit coupling a gap in r²SCAN+rVV10 is usually too narrow, so it needn't be nearer the real one than the gap without."], "caution": "Some of these results are doubtful; see the notes after them.", "structure": {"cell": {"a": 4.139, "c": 6.809}, "sites": [["Zn", "1a", 0, 0, 0], ["Zn", "1b", "1/3", "2/3", 0.4679], ["Te", "1a", 0, 0, 0.613], ["Se", "1b", "1/3", "2/3", 0.1092]], "relaxed_in": "r²SCAN+rVV10", "starting_structure": "a calculated one from the Alexandria database", "slab": {"atoms": 40, "thickness_A": 17.3, "surface_cell": {"a": 4.14, "b": 14.23, "gamma": 81.6}}}, "values": {"mean_surface_energy_J_per_m2": null, "ionisation_energy_eV": null, "electron_affinity_eV": null}, "ground_state": {"method": "r²SCAN+rVV10", "program": "dft", "energy_above_hull_meV_per_atom": 36, "magnetic_order": "none"}, "notes_on_the_results": {"notes": ["As cut, the slab has an electric field inside, from a polar cut or from charge that passes between its sides, and it wasn't relaxed. Another termination of this face needn't have one. Such a field tilts a slab's levels, and makes its energy depend on its thickness. So its figures are unreliable, and none is given as a value.", "The remaining notes are on the crystal's structure and ground state.", "Another structure of this formula, one from Alexandria in space group I-42d, lies 22 meV per atom below the crystal."], "on_the_method": {"known_error": "None applies, since it gives no value."}}, "run_times": {"this_property": ["The learned potential PET-OMat, first guess at the structure, which DFT may not use (4 atoms): 9 s on 4 vCPUs (Intel Xeon).", "The learned potential PET-OMat, screening and relaxations of candidate slabs, 3 runs (at most 128 atoms): from 32 s (1 face) to 2.1 min (12 faces) on 16 vCPUs (AMD EPYC), summing to 3.7 min.", "r²SCAN+rVV10 relaxation in a fixed cell, 4 runs (cell with vacuum): from 28 s (16 atoms, 24 k-points, 4 steps) to 74 s (40 atoms, 16 k-points, 4 steps) on 16 vCPUs (AMD EPYC), summing to 3.2 min.", "r²SCAN+rVV10 single point, 8 runs (cell with vacuum): from 15 s (16 atoms, 35 k-points) to 2.8 min (40 atoms, 56 k-points) on 16 vCPUs (AMD EPYC), summing to 7.0 min.", "r²SCAN+rVV10 single point, 5 runs: from 16 s (4 atoms, 280 k-points) to 85 s (4 atoms, 2,128 k-points) on 4 vCPUs (AMD EPYC), summing to 2.8 min.", "r²SCAN+rVV10 single point with band energies, 2 runs (cell with vacuum): 58 s (24 atoms, 35 k-points, bands at 26 k-points) and 97 s (40 atoms, 20 k-points, bands at 20 k-points) on 16 vCPUs (AMD EPYC).", "r²SCAN+rVV10 single point with band energies, 2 runs (4 atoms, bands at 1 k-point): 7 s (196 k-points) and 8 s (240 k-points) on 4 vCPUs (AMD EPYC).", "HSE06 single point (4 atoms, 196 k-points): 12 s on 16 vCPUs (AMD EPYC).", "HSE06 single point, 2 runs (cell with vacuum): 4.1 min (16 atoms, 12 k-points) and 12 min (28 atoms, 9 k-points) on 16 vCPUs (AMD EPYC).", "Together these used 8.9 vCPU-hours.", "These runs were for 3 cuts of its faces together."]}}